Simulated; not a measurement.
{"molecule": "LaMe2(OH)", "what": "How hydroxodimethyllanthanum ionises, takes up an electron and breaks into ions, in the gas", "formula": "C2H7LaO", "ligands": {"Me": "methyl", "OH": "hydroxo"}, "about": "Each species is calculated as one molecule in vacuum, in its lowest form found. Molecules are chosen to fill series, and some have never been made.", "series": ["The ions of MMe2(OH), in the gas", "The ions of La(OH)X2, in the gas", "The ions of LaMe₃₋ₙ(OH)ₙ, in the gas", "Ions by the loss of Me from MMe2(OH), in the gas", "Ions by the loss of X from La(OH)X2, in the gas", "Ions by the loss of OH from MMe2(OH), in the gas", "Ions by the loss of OH from La(OH)X2, in the gas"], "method": {"program": "PySCF 2.15.1, with density fitting. Our own code converges most of its orbitals, by direct minimisation, moves the atoms, and does some of its sums in a faster order.", "structures": "Relaxed in ωB97X-D3(BJ) and def2-TZVP (def2-SVP on C and H past 12 atoms), with core potentials beyond Kr, and with diffuse s and p functions for an anion. Differences of its forces gave the harmonic vibrations. Hirshfeld's charges and spins rest on spherical, spin-restricted Hartree–Fock atoms in their ground configurations, with fractional fillings.", "search": "A neutral's shapes, conformers and spins were searched with the learned potential OrbMol-v2, and then with DFT. Each ion was relaxed in its likely spins, first in def2-SVP, from the neutral's structure, from forms that the potential proposed and, with up to 8 atoms, from stretched and bent ones. It's the lowest form that any start reached, even if its bonds changed. Other isomers weren't searched for, and may lie lower.", "energies": "Differences of single points on those structures, with all electrons and scalar relativity (X2C), in x2c-TZVPPall with diffuse s, p and d functions (on H, x2c-TZVPall with a diffuse s). Each electronic state is the lowest found in ωB97X-D3(BJ), and the other methods start from it. Open shells are unrestricted, and so is a singlet where that was found to lower it. The main method is ωB97M-V, whose VV10 term is added after convergence, and B2GP-PLYP is a double hybrid. Each species has the spin that is lowest in ωB97M-V, unless all three other functionals put another lower. PBE0, and r²SCAN more so, tend to spread a hole or an extra electron too widely, which makes such ions too stable. An anion counts only if it holds its electron, in ωB97M-V and at its own structure, since the energy of one that doesn't depends on the basis.", "CCSD(T)": "On BHandHLYP's determinant of the same state, in x2c-QZVPPall with diffuse s to f functions (on H, x2c-TZVPPall with diffuse s and p). The empty orbitals are cut to the natural ones with fillings over about 10⁻⁴, and MP2 adds the rest. The valence is correlated, with the outer core of groups 1 to 12 and the filled d shell of groups 13 and 14. It isn't extrapolated to a complete basis.", "shared_terms": "Every method's value includes the same spin–orbit shift, from two-component X2C with Boettger's screening, in a split-valence basis, with 30% exact and 70% non-collinear Slater exchange, whose spin part is scaled where a transition metal's spin would otherwise change. In tests that scaling itself lowered a state by up to 0.14 eV (2% of an ionisation energy), and which states had it isn't recorded. The shift can also miss much of a degenerate level's lowering, which matters most in small radicals of heavy metals. Adiabatic values and thresholds are for 0 K, with the same unscaled zero-point energies. Vertical ones have none. An affinity is positive where the anion lies below the neutral.", "neutrals_whose_search_was_refined_in_PBE0-D3(BJ)_in_dft": ["LaMe2(OH)", "CH3", "LaMe2", "OH"]}, "checks_against_measurements": ["On 24 measured vertical ionisation energies of transition metals' compounds (d⁰ and d¹⁰ halides and oxides, metallocenes and two carbonyls), ωB97M-V is off by a mean of 0.22 eV (2.3%), which passes the limit of 5% that was set beforehand, as do its trends. It had no case like this one, so this counts as unchecked.", "On 23 measured adiabatic ionisation energies of transition metals' compounds (small oxides, carbonyls, Cp compounds and three monofluorides), ωB97M-V is off by a mean of 0.22 eV (2.9%), which passes the limit of 5% that was set beforehand, as do its trends. It had no case like this one, so this counts as unchecked.", "On 36 measured adiabatic electron affinities of transition metals' compounds (mostly oxides and carbonyls, with only two halides), ωB97M-V is off by a mean of 0.20 eV (9.8%), which passes the limit of 12% that was set beforehand, as do its trends. It had no case like this one, so this counts as unchecked.", "On 14 measured vertical detachment energies (two thirds of them of metal halides' closed-shell anions), ωB97M-V is off by a mean of 0.13 eV (2.7%), but that is too few to judge. It gave no value for 1 more. Its mean signed error is -2.0%, and its largest is 0.22 eV. Its differences between related molecules are 17% off, and 5 of the 5 that are clearly not zero have the right sign. The other methods' mean errors are PBE0-D3(BJ) 11.1% on 14, r²SCAN-D4 15.0% on 14, B2GP-PLYP-D3(BJ) 5.4% on 14, CCSD(T) 1.2% on 14.", "On 16 measured thresholds of dissociative ionisation (of halomethanes, three hydrides and three carbonyls), ωB97M-V is off by a mean of 0.25 eV (2.1%), which passes the limit of 3% that was set beforehand, as do its trends. It had no case like this one, so this counts as unchecked.", "Vertical affinities and the other thresholds have no check of their own."], "check_of_the_search": "120 of these molecules, of up to 25 atoms, were drawn at random and calculated again from other starts, with twice the search. Of 63 main-group ones, 59 kept their ionisation energies and adiabatic affinity within 0.05 eV (about 0.5% of an ionisation energy), and in 1 a value changed by over 0.2 eV or only one search found the ion. Of 57 with a transition metal, 54 kept their ionisation energies and adiabatic affinity within 0.05 eV (about 0.5% of an ionisation energy), and in none a value changed by over 0.2 eV or only one search found the ion.", "check_in_a_second_code": "Psi4 1.11 repeated ωB97M-V's single points for 56 small molecules drawn at random, from its own first guess and with no search for the electronic state. Of 99 adiabatic ionisation energies and affinities, 88 agree within 0.02 eV (about 0.2% of an ionisation energy, or 1% of an affinity), and 9 differ by over 0.1 eV. In 8 of those Psi4's total energies are the higher, as they would be if it stopped in a higher state. The median difference is 0.3 meV. ", "ionisation": {"vertical_ionisation_energy": {"eV": {"ωB97M-V": 8.07, "PBE0-D3(BJ)": 7.75, "r²SCAN-D4": 7.52, "B2GP-PLYP-D3(BJ)": 7.89, "CCSD(T)": 8.05}, "agreement": "They agree on its sign, and span 0.55 eV (7% of ωB97M-V's).", "of_which_eV": {"spin–orbit": 0.0}}, "adiabatic_ionisation_energy": {"eV": {"ωB97M-V": 7.15, "PBE0-D3(BJ)": 7.06, "r²SCAN-D4": 6.91, "B2GP-PLYP-D3(BJ)": 7.07, "CCSD(T)": 7.13}, "agreement": "They agree on its sign, and span 0.24 eV (3% of ωB97M-V's).", "of_which_eV": {"zero-point": 0.02, "spin–orbit": -0.01}}, "the_ion's_relaxation_from_the_neutral's_structure_in_ωB97M-V_eV": -0.92, "the_orbital_that_is_emptied_in_ωB97M-V": {"percent_on": {"C 2p": 70, "La 5d": 14, "C 2s": 5}, "rms_radius_Å": 2.2, "without_that_electron_it_is_a": "doublet"}}, "attachment": {"vertical_electron_affinity": {"eV": {"ωB97M-V": 0.42, "PBE0-D3(BJ)": 0.57, "r²SCAN-D4": 0.55, "B2GP-PLYP-D3(BJ)": 0.54, "CCSD(T)": 0.59}, "agreement": "They agree on its sign, and span 0.17 eV (40% of ωB97M-V's).", "of_which_eV": {"spin–orbit": 0.0}}, "adiabatic_electron_affinity": {"eV": {"ωB97M-V": 0.48, "PBE0-D3(BJ)": 0.61, "r²SCAN-D4": 0.61, "B2GP-PLYP-D3(BJ)": 0.61, "CCSD(T)": 0.66}, "agreement": "They agree on its sign, and span 0.18 eV (38% of ωB97M-V's).", "of_which_eV": {"zero-point": 0.03, "spin–orbit": 0.0}}, "anion's_vertical_detachment_energy": {"eV": {"ωB97M-V": 0.55, "PBE0-D3(BJ)": 0.69, "r²SCAN-D4": 0.66, "B2GP-PLYP-D3(BJ)": 0.66, "CCSD(T)": 0.71}, "agreement": "They agree on its sign, and span 0.16 eV (29% of ωB97M-V's).", "of_which_eV": {"spin–orbit": 0.0}}, "the_ion's_relaxation_from_the_neutral's_structure_in_ωB97M-V_eV": -0.03, "the_extra_electron's_orbital_in_the_relaxed_anion_in_ωB97M-V": {"percent_on": {"La 6s": 43, "La 5d": 19, "beyond the free atoms' filled and partly filled shells": 34}, "rms_radius_Å": 3.3, "without_that_electron_it_is_a": "singlet"}}, "breaking": {"a_threshold_is": "The least energy that an electron has to bring, for two parts at rest in their lowest forms. An ion can appear later than that, since no barrier or rate of breaking is calculated, and attachment happens only at the molecule's resonances, which aren't calculated either. A negative threshold means that the step gives out energy. To break a bond into neutrals or an ion pair, an electron usually has to excite the molecule first, which can take several eV more than the energy given. Only the breaks that are listed were calculated, and another, such as one within a ligand or the loss of H2 or HX, may need less.", "breaks": [{"parts": [{"species": "LaMe(OH)", "name": "hydroxo(methyl)lanthanum", "spins": {"LaMe(OH)": "doublet", "LaMe(OH)⁺": "singlet", "LaMe(OH)⁻": "singlet"}, "in_ωB97M-V_eV": {"adiabatic ionisation energy": 5.02, "adiabatic electron affinity": 0.68}}, {"species": "CH3", "name": "methyl radical", "spins": {"CH3": "doublet", "CH3⁺": "singlet", "CH3⁻": "singlet"}, "in_ωB97M-V_eV": {"adiabatic ionisation energy": 9.74, "adiabatic electron affinity": 0.05}}], "thresholds": [{"bond dissociation energy at 0 K": "LaMe2(OH) → LaMe(OH) + CH3", "eV": {"ωB97M-V": 2.71, "PBE0-D3(BJ)": 2.52, "r²SCAN-D4": 2.38, "B2GP-PLYP-D3(BJ)": 2.53, "CCSD(T)": 2.58}, "agreement": "They agree on its sign, and span 0.33 eV (12% of ωB97M-V's).", "of_which_eV": {"zero-point": -0.07, "spin–orbit": -0.02}}, {"dissociative ionisation": "e⁻ + LaMe2(OH) → LaMe(OH)⁺ + CH3 + 2 e⁻", "eV": {"ωB97M-V": 7.73, "PBE0-D3(BJ)": 7.64, "r²SCAN-D4": 7.49, "B2GP-PLYP-D3(BJ)": 7.68, "CCSD(T)": 7.7}, "agreement": "They agree on its sign, and span 0.24 eV (3% of ωB97M-V's).", "of_which_eV": {"zero-point": -0.04, "spin–orbit": 0.01}, "dissociation_energy_of_LaMe2(OH)⁺_into_these_in_ωB97M-V_eV": 0.58}, {"dissociative ionisation": "e⁻ + LaMe2(OH) → LaMe(OH) + CH3⁺ + 2 e⁻", "eV": {"ωB97M-V": 12.44, "PBE0-D3(BJ)": 12.51, "r²SCAN-D4": 12.53, "B2GP-PLYP-D3(BJ)": 12.31, "CCSD(T)": 12.39}, "agreement": "They agree on its sign, and span 0.22 eV (2% of ωB97M-V's).", "of_which_eV": {"zero-point": -0.03, "spin–orbit": -0.02}, "dissociation_energy_of_LaMe2(OH)⁺_into_these_in_ωB97M-V_eV": 5.29}, {"dissociative attachment": "e⁻ + LaMe2(OH) → LaMe(OH)⁻ + CH3", "eV": {"ωB97M-V": 2.03, "PBE0-D3(BJ)": 1.92, "r²SCAN-D4": 1.9, "B2GP-PLYP-D3(BJ)": 1.84, "CCSD(T)": 1.7}, "agreement": "They agree on its sign, and span 0.33 eV (16% of ωB97M-V's).", "of_which_eV": {"zero-point": -0.1, "spin–orbit": -0.01}, "dissociation_energy_of_LaMe2(OH)⁻_into_these_in_ωB97M-V_eV": 2.51}, {"dissociative attachment": "e⁻ + LaMe2(OH) → LaMe(OH) + CH3⁻", "eV": {"ωB97M-V": 2.66, "PBE0-D3(BJ)": 2.59, "r²SCAN-D4": 2.51, "B2GP-PLYP-D3(BJ)": 2.58, "CCSD(T)": 2.53}, "agreement": "They agree on its sign, and span 0.15 eV (6% of ωB97M-V's).", "of_which_eV": {"zero-point": -0.1, "spin–orbit": -0.02}, "dissociation_energy_of_LaMe2(OH)⁻_into_these_in_ωB97M-V_eV": 3.14}, {"ion pair": "e⁻ + LaMe2(OH) → LaMe(OH)⁺ + CH3⁻ + e⁻", "eV": {"ωB97M-V": 7.68, "PBE0-D3(BJ)": 7.72, "r²SCAN-D4": 7.62, "B2GP-PLYP-D3(BJ)": 7.72, "CCSD(T)": 7.65}, "agreement": "They agree on its sign, and span 0.10 eV (1% of ωB97M-V's).", "of_which_eV": {"zero-point": -0.07, "spin–orbit": 0.01}}]}, {"parts": [{"species": "LaMe2", "name": "dimethyllanthanum", "spins": {"LaMe2": "doublet", "LaMe2⁺": "singlet", "LaMe2⁻": "singlet"}, "in_ωB97M-V_eV": {"adiabatic ionisation energy": 5.11, "adiabatic electron affinity": 0.81}}, {"species": "OH", "name": "hydroxyl radical", "spins": {"OH": "doublet", "OH⁺": "triplet", "OH⁻": "singlet"}, "in_ωB97M-V_eV": {"adiabatic ionisation energy": 12.98, "adiabatic electron affinity": 1.7}}], "thresholds": [{"bond dissociation energy at 0 K": "LaMe2(OH) → LaMe2 + OH", "eV": {"ωB97M-V": 5.4, "PBE0-D3(BJ)": 5.12, "r²SCAN-D4": 5.12, "B2GP-PLYP-D3(BJ)": 5.25, "CCSD(T)": 5.33}, "agreement": "They agree on its sign, and span 0.28 eV (5% of ωB97M-V's).", "of_which_eV": {"zero-point": -0.07, "spin–orbit": 0.01}}, {"dissociative ionisation": "e⁻ + LaMe2(OH) → LaMe2⁺ + OH + 2 e⁻", "eV": {"ωB97M-V": 10.51, "PBE0-D3(BJ)": 10.32, "r²SCAN-D4": 10.32, "B2GP-PLYP-D3(BJ)": 10.49, "CCSD(T)": 10.55}, "agreement": "They agree on its sign, and span 0.23 eV (2% of ωB97M-V's).", "of_which_eV": {"zero-point": -0.06, "spin–orbit": 0.01}, "dissociation_energy_of_LaMe2(OH)⁺_into_these_in_ωB97M-V_eV": 3.36}, {"dissociative ionisation": "e⁻ + LaMe2(OH) → LaMe2 + OH⁺ + 2 e⁻", "eV": {"ωB97M-V": 18.38, "PBE0-D3(BJ)": 18.07, "r²SCAN-D4": 18.11, "B2GP-PLYP-D3(BJ)": 18.18, "CCSD(T)": 18.26}, "agreement": "They agree on its sign, and span 0.31 eV (2% of ωB97M-V's).", "of_which_eV": {"zero-point": -0.11, "spin–orbit": 0.01}, "dissociation_energy_of_LaMe2(OH)⁺_into_these_in_ωB97M-V_eV": 11.23}, {"dissociative attachment": "e⁻ + LaMe2(OH) → LaMe2⁻ + OH", "eV": {"ωB97M-V": 4.59, "PBE0-D3(BJ)": 4.41, "r²SCAN-D4": 4.53, "B2GP-PLYP-D3(BJ)": 4.45, "CCSD(T)": 4.33}, "agreement": "They agree on its sign, and span 0.26 eV (6% of ωB97M-V's).", "of_which_eV": {"zero-point": -0.1, "spin–orbit": -0.01}, "dissociation_energy_of_LaMe2(OH)⁻_into_these_in_ωB97M-V_eV": 5.08}, {"dissociative attachment": "e⁻ + LaMe2(OH) → LaMe2 + OH⁻", "eV": {"ωB97M-V": 3.7, "PBE0-D3(BJ)": 3.54, "r²SCAN-D4": 3.51, "B2GP-PLYP-D3(BJ)": 3.52, "CCSD(T)": 3.55}, "agreement": "They agree on its sign, and span 0.19 eV (5% of ωB97M-V's).", "of_which_eV": {"zero-point": -0.07, "spin–orbit": 0.01}, "dissociation_energy_of_LaMe2(OH)⁻_into_these_in_ωB97M-V_eV": 4.18}, {"ion pair": "e⁻ + LaMe2(OH) → LaMe2⁺ + OH⁻ + e⁻", "eV": {"ωB97M-V": 8.8, "PBE0-D3(BJ)": 8.75, "r²SCAN-D4": 8.71, "B2GP-PLYP-D3(BJ)": 8.75, "CCSD(T)": 8.77}, "agreement": "They agree on its sign, and span 0.09 eV (1% of ωB97M-V's).", "of_which_eV": {"zero-point": -0.06, "spin–orbit": 0.01}}]}], "notes": ["In ωB97M-V the lowest dissociative ionisation here is e⁻ + LaMe2(OH) → LaMe(OH)⁺ + CH3 + 2 e⁻, at 7.73 eV. It's the lowest in the other methods too.", "In ωB97M-V the lowest dissociative attachment here is e⁻ + LaMe2(OH) → LaMe(OH)⁻ + CH3, at 2.03 eV. It's the lowest in the other methods too."]}, "structures": [{"species": "LaMe2(OH)", "spin": "singlet", "in_ωB97X-D3(BJ)": {"parts": [{"part": "La", "count": 1, "Hirshfeld_charge_e": 1.02}, {"part": "Me", "count": 2, "distances_Å": {"La–C": 2.511}, "Hirshfeld_charge_e": -0.34}, {"part": "OH", "count": 1, "distances_Å": {"La–O": 2.165}, "Hirshfeld_charge_e": -0.33}], "angles_degrees": {"C–La–C": [108], "C–La–O": [111]}, "zero_point_energy_eV": 2.111, "atoms_Å": "La 0.000 0.000 0.000; C -0.112 -0.269 -2.494; H -0.415 -1.284 -2.790; H 0.820 -0.046 -3.031; H -0.874 0.406 -2.910; C -2.306 -0.402 0.909; H -3.032 0.226 0.373; H -2.638 -1.440 0.760; H -2.434 -0.177 1.976; O 0.705 1.976 0.534; H 0.889 2.899 0.688"}}, {"species": "LaMe2(OH)⁺", "spin": "doublet", "⟨S²⟩_in_ωB97M-V": 0.75, "starts_relaxed": {"by the learned potential": 22, "by DFT": 2}, "in_ωB97X-D3(BJ)": {"parts": [{"part": "La", "count": 1, "Hirshfeld_charge_e": 1.22, "Hirshfeld_spin": 0.14}, {"part": "Me", "count": 1, "distances_Å": {"La–C": 2.838}, "Hirshfeld_charge_e": 0.24, "Hirshfeld_spin": 0.86}, {"part": "Me", "count": 1, "distances_Å": {"La–C": 2.41}, "Hirshfeld_charge_e": -0.22, "Hirshfeld_spin": 0.0}, {"part": "OH", "count": 1, "distances_Å": {"La–O": 2.087}, "Hirshfeld_charge_e": -0.24, "Hirshfeld_spin": 0.0}], "angles_degrees": {"C–La–C": [90], "C–La–O": [95, 104]}, "zero_point_energy_eV": 2.129, "atoms_Å": "La 0.000 0.000 0.000; C -0.364 -0.117 -2.813; H -0.058 -1.072 -3.225; H 0.266 0.755 -2.969; H -1.412 0.029 -2.550; C -2.392 0.006 0.293; H -2.916 0.832 -0.200; H -2.873 -0.929 -0.021; H -2.590 0.118 1.370; O 0.520 2.021 0.029; H 0.658 2.969 0.069"}}, {"species": "LaMe2(OH)⁻", "spin": "doublet", "⟨S²⟩_in_ωB97M-V": 0.75, "starts_relaxed": {"by the learned potential": 22, "by DFT": 2}, "in_ωB97X-D3(BJ)": {"parts": [{"part": "La", "count": 1, "Hirshfeld_charge_e": 0.24, "Hirshfeld_spin": 0.93}, {"part": "Me", "count": 2, "distances_Å": {"La–C": 2.562}, "Hirshfeld_charge_e": -0.43, "Hirshfeld_spin": 0.03}, {"part": "OH", "count": 1, "distances_Å": {"La–O": 2.206}, "Hirshfeld_charge_e": -0.38, "Hirshfeld_spin": 0.01}], "angles_degrees": {"C–La–C": [105], "C–La–O": [107]}, "zero_point_energy_eV": 2.079, "atoms_Å": "La 0.000 0.000 0.000; C -0.194 -0.134 -2.551; H -0.265 -1.183 -2.883; H 0.666 0.306 -3.077; H -1.093 0.378 -2.929; C -2.397 -0.266 0.865; H -3.136 0.164 0.172; H -2.655 -1.331 0.981; H -2.564 0.208 1.843; O 0.662 2.042 0.507; H 1.002 2.896 0.760"}}], "run_times": ["ωB97X-D3(BJ) relaxations of a neutral species, with its vibrations, and its single points in four functionals and with spin–orbit coupling, and its ions at that structure, its Hartree–Fock orbitals and its dipole in small fields, in PySCF, 5 runs (2 to 11 atoms): 21 to 876 s each on 4 vCPUs (AMD EPYC).", "CCSD(T) in a quadruple-zeta basis, in PySCF, 12 runs (7 to 11 atoms): 62 to 1,586 s each on 8 vCPUs (AMD EPYC, Intel Xeon).", "search over the ions' shapes, conformers and spins, with the learned potential OrbMol-v2, 4 runs (4 to 11 atoms): 24 to 40 s each on 4 vCPUs (AMD EPYC).", "ωB97X-D3(BJ) relaxations of a cation, with its vibrations, and its single points in four functionals and with spin–orbit coupling, in PySCF, 5 runs (2 to 11 atoms): 16 to 705 s each on 4 vCPUs (AMD EPYC).", "ωB97X-D3(BJ) relaxations of an anion, with its vibrations, and its single points in four functionals and with spin–orbit coupling, in PySCF, 5 runs (2 to 11 atoms): 16 to 917 s each on 4 vCPUs (AMD EPYC).", "search over shapes, conformers and spins, with the learned potential OrbMol-v2 (7 atoms): 27 s on 4 vCPUs (AMD EPYC).", "CCSD(T) in a quadruple-zeta basis, in PySCF, 6 runs (2 to 4 atoms): 8 to 14 s each on 4 vCPUs (AMD EPYC)."]}